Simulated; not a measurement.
{"formula": "Cd2TeS", "space_group": "P-4m2", "property": "band gap", "method": {"name": "HSE06, without phonons or spin–orbit coupling, but for the values that name the coupling", "program": "dft", "known_error": "In our tests on 150 semiconductors to which it gave 1 to 4 eV, HSE06 missed the measured gap by 0.3 eV on average, and was up to about 1 eV too narrow in ionic ones."}, "notes": ["The change that spin–orbit coupling makes to the gap is from HSE06 made self-consistent with it.", "In our tests on 16 gaps under 4 eV, HSE06 with the coupling was 0.2 eV narrower than measured on average, and it can be 1 eV narrower in an ionic crystal."], "caution": "The crystal's structure or ground state is in some doubt; see the notes after the results.", "structure": {"cell": {"a": 4.388, "c": 6.136}, "sites": [["Cd", "2g", 0, 0.5, 0.2806], ["Te", "1a", 0, 0, 0], ["S", "1c", 0.5, 0.5, 0.5]], "relaxed_in": "r²SCAN+rVV10", "starting_structure": "a calculated one from the Open Quantum Materials Database"}, "values": {"band_gap_eV": 1.38, "gap_type": "direct", "valence_top_at": "Γ", "conduction_bottom_at": "Γ", "least_direct_gap_eV": 1.38, "band_gap_with_spin_orbit_eV": 1.15, "least_direct_gap_with_spin_orbit_eV": 1.15}, "ground_state": {"method": "r²SCAN+rVV10", "program": "dft", "energy_above_hull_meV_per_atom": 39, "band_gap_eV": 0.91, "band_gap_with_spin_orbit_eV": 0.71, "magnetic_order": "none"}, "notes_on_the_results": {"notes": ["The remaining notes are on the crystal's structure and ground state.", "Another structure of this formula, one from Alexandria in space group I-42d, lies 19 meV per atom below the crystal."]}, "run_times": {"this_property": ["HSE06 single point with band energies (4 atoms, 108 k-points, bands at 1 k-point): 10 s on 16 vCPUs (AMD EPYC).", "HSE06 single point (4 atoms, 32 k-points): 6 s on 16 vCPUs (AMD EPYC).", "HSE06+SOC single point (4 atoms, 32 k-points): 18 s on 16 vCPUs (AMD EPYC).", "Together these used 9.1 vCPU-minutes."]}}